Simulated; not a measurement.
{"host": "amorphous Ti₄₂C₁₇N₄₁", "what": "The cells of an amorphous conductor, as hosts for diffusing guests.", "lab_check": "Only four hosts' densities were compared with measured ones, and with no pass mark. The main method's was 3% under that of Ta–Si–N (from Pokela et al.'s atomic density, 1991), 7% over that of Ni–P (Ogi et al., 2002), 0.2% under that of CuZr (as quoted in arXiv:2508.11989), and 3% under that of Pd₄Si (as quoted by Rodríguez et al., 2022).", "method": "Plane-wave PAW r²SCAN, with a Gaussian smearing of 0.1 eV. The lattices and values are on a shifted 2×2×2 mesh, and the atoms were last relaxed at the one k-point (¼, ¼, ¼). PBEsol's and RPBE's densities only scale those cells to the same pressure. The states at the Fermi level are a mean over 0.5 eV, of both spins. Neighbours lie within 0.45 Å of the sum of the two covalent radii.", "cells": "3 periodic cells with no surface, chosen from four or five for a low energy and no strong Bragg peak, though so small a cell can be partly ordered or demixed. Learned potentials quenched them from the melt (NEP89, under 1 GPa, at about 100 K/ps; PET-MAD-S 1.6 at about 800 K/ps), with springs to keep hot anions from pairing. The learned PET-MAD-S 1.6 annealed each briefly and kept whichever of 380 or more local disturbances, swaps of unlike atoms among them, lowered it, and r²SCAN relaxed it to about zero stress. Such a glass can still settle further, and a deposited film can be more porous, less pure or crystalline.", "atoms_in_a_cell": {"C": 20, "N": 50, "Ti": 50}, "in_r²SCAN_without_spin": {"density_g_cm3": 4.28, "one_cell's_rough_bulk_modulus_GPa": 150, "states_at_the_Fermi_level_per_eV_and_atom": 0.25, "mean_Bader_charges_e": {"C": -0.75, "N": -1.59, "Ti": 1.89}}, "density_g_cm3": {"r²SCAN": 4.28, "PBEsol": 4.35, "RPBE": 4.15}, "neighbours_in_r²SCAN": {"C around C": {"count": 1.03, "mean_Å": 1.42}, "N around C": {"count": 0.35, "mean_Å": 1.35}, "Ti around C": {"count": 3.98, "mean_Å": 2.27}, "C around N": {"count": 0.14, "mean_Å": 1.35}, "Ti around N": {"count": 4.38, "mean_Å": 2.09}, "C around Ti": {"count": 1.59, "mean_Å": 2.27}, "N around Ti": {"count": 4.38, "mean_Å": 2.09}, "Ti around Ti": {"count": 8.33, "mean_Å": 3.11}}, "cells_in_r²SCAN_Å": [{"lattice": [[10.879, 0.173, -0.126], [0.174, 10.88, -0.173], [-0.127, -0.174, 11.09]], "atoms": "C 4.21 3.98 1.81; C 4.16 8.37 6.64; C 8.99 3.76 6.44; C 8.46 2.21 2.65; C 8.11 4.61 7.18; C 6.66 6.98 8.22; C 5.46 5.07 6.20; C 10.68 7.74 3.17; C 3.73 6.13 4.53; C 0.54 0.41 8.49; C 9.42 5.01 1.17; C 10.63 3.58 10.51; C 9.88 7.24 7.38; C 4.56 5.54 5.38; C 3.56 8.98 7.66; C 0.15 3.33 9.29; C 0.43 4.29 8.34; C 1.65 1.11 7.93; C 9.80 4.52 -0.07; C 10.35 4.97 2.19; N 6.61 10.10 0.91; N 3.08 0.40 10.36; N 3.10 3.14 10.14; N 1.97 5.75 10.21; N 6.62 7.59 5.18; N 7.23 0.29 6.50; N 9.23 9.76 8.99; N 6.48 2.59 5.19; N 5.24 7.96 2.59; N 1.03 8.55 8.82; N 0.24 7.34 2.15; N 4.78 8.27 10.50; N 8.45 1.07 0.17; N 10.49 10.95 3.34; N 9.77 1.12 6.03; N 5.80 2.70 8.09; N 2.43 1.78 1.97; N 7.06 8.18 7.87; N 7.88 7.39 2.21; N 7.18 4.02 10.07; N 4.52 5.49 9.20; N 4.66 10.13 4.43; N 8.84 5.97 4.71; N 1.87 8.92 0.52; N 1.01 5.94 5.13; N 8.63 2.07 8.66; N 5.49 1.15 2.97; N 9.15 8.98 5.38; N 4.29 1.07 6.56; N 0.77 4.65 2.50; N 2.97 3.40 7.19; N 6.43 10.62 9.34; N 2.20 6.13 7.51; N 7.36 10.21 3.75; N 6.65 4.65 3.09; N 2.47 8.46 3.57; N 10.38 7.24 10.32; N 9.39 2.63 3.30; N 3.03 6.48 1.63; N 1.28 3.19 4.69; N 0.31 0.53 0.24; N 4.01 10.35 1.62; N 5.90 2.23 0.31; N 1.90 0.35 4.91; N 0.99 8.74 5.96; N 5.62 5.94 0.69; N 10.23 3.77 5.91; N 9.64 9.58 0.85; N 3.77 2.65 4.36; N 7.73 7.79 10.69; Ti 5.69 9.94 2.62; Ti 1.07 9.61 4.24; Ti 0.62 6.56 8.80; Ti 9.86 0.45 1.57; Ti 7.89 9.87 10.72; Ti 8.90 10.71 4.83; Ti 3.76 5.28 0.11; Ti 2.44 2.08 5.80; Ti 2.31 7.25 6.04; Ti 6.43 4.20 0.91; Ti 5.93 0.58 5.14; Ti 1.31 1.74 10.10; Ti 3.96 2.42 0.57; Ti 7.22 4.47 5.13; Ti 9.60 0.76 9.73; Ti 7.64 2.24 6.88; Ti 3.51 0.74 3.39; Ti 2.33 10.03 8.81; Ti 10.68 9.35 7.40; Ti 6.81 2.16 9.70; Ti 0.11 9.09 10.57; Ti 8.30 5.65 2.80; Ti 4.64 7.35 8.80; Ti 8.92 4.04 9.12; Ti 5.44 2.99 3.44; Ti 3.48 10.37 6.02; Ti 2.35 10.89 0.72; Ti 10.67 4.73 4.21; Ti 1.81 6.57 3.34; Ti 2.47 3.38 3.00; Ti 7.45 10.05 7.90; Ti 4.87 3.03 6.39; Ti 10.84 1.74 4.60; Ti 1.38 6.98 0.53; Ti 2.84 4.67 8.75; Ti 6.30 4.86 8.24; Ti 7.97 6.76 6.56; Ti 9.31 7.70 0.84; Ti 6.31 7.73 0.80; Ti 7.83 8.29 4.00; Ti 3.32 8.49 1.86; Ti 6.97 1.21 1.53; Ti 10.36 7.42 5.23; Ti 4.87 8.11 4.71; Ti 4.72 5.97 2.57; Ti 3.58 1.77 8.47; Ti 4.98 10.12 10.66; Ti 1.31 4.49 6.55; Ti 10.54 2.32 7.43; Ti 8.80 7.76 9.07"}, {"lattice": [[10.951, 0.178, 0.043], [0.177, 10.637, -0.166], [0.045, -0.165, 11.049]], "atoms": "C 2.43 3.02 2.73; C 1.25 3.78 2.90; C 3.33 2.28 3.54; C 6.72 3.79 2.73; C 3.42 6.69 8.93; C 1.79 7.26 3.76; C 6.90 2.03 7.59; C 0.86 2.72 5.73; C 9.05 4.70 5.53; C 5.64 10.24 9.65; C 7.67 5.09 5.60; C 4.57 1.81 10.41; C 6.56 0.36 4.23; C 0.95 6.17 4.20; C 3.07 7.81 4.16; C 6.65 9.57 4.08; C 4.63 0.66 9.53; C 5.99 1.56 4.68; C 0.63 4.81 3.72; C 9.77 3.66 10.89; N 1.87 8.39 7.01; N 4.79 6.36 6.11; N 7.61 8.97 3.32; N 10.84 4.27 7.85; N 5.28 0.97 1.76; N 3.09 8.66 10.64; N 8.87 6.75 9.25; N 10.43 7.01 6.79; N 6.78 6.11 0.68; N 8.59 8.99 0.66; N 0.57 1.02 3.36; N 3.52 9.85 2.40; N 3.51 5.90 10.05; N 9.60 1.54 8.50; N 1.95 10.53 8.78; N 5.59 8.82 4.61; N 6.65 0.78 7.37; N 2.13 5.23 6.69; N 7.38 7.78 6.84; N 0.49 8.40 0.70; N 9.26 1.88 5.10; N 8.80 0.64 2.63; N 2.38 1.02 0.46; N 9.24 3.60 2.65; N 9.25 6.26 2.13; N 10.10 9.74 6.17; N 6.65 6.53 3.33; N 8.27 4.49 8.35; N 1.35 9.98 5.07; N 4.85 3.56 6.21; N 3.15 3.30 8.67; N 10.54 0.60 0.51; N 4.04 6.81 1.62; N 1.20 5.87 1.21; N 10.71 9.19 9.02; N 10.81 3.18 0.37; N 6.22 7.48 9.56; N 0.84 1.68 6.74; N 8.16 9.60 8.83; N 4.22 4.17 0.92; N 7.14 2.79 1.87; N 4.66 8.93 7.47; N 8.04 1.14 10.74; N 10.64 9.04 3.34; N 5.58 5.01 8.52; N 5.83 8.87 1.07; N 4.02 5.01 3.62; N 6.75 3.61 10.50; N 3.68 0.39 5.64; N 0.52 6.33 9.62; Ti 4.69 3.89 10.06; Ti 8.62 6.14 7.16; Ti 3.24 5.99 5.01; Ti 4.67 7.43 10.89; Ti 1.90 1.18 4.91; Ti 3.09 8.83 8.54; Ti 10.13 0.12 4.47; Ti 8.25 2.77 9.36; Ti 6.35 2.01 0.27; Ti 1.82 9.29 3.28; Ti 1.34 6.70 7.82; Ti 7.95 4.46 0.97; Ti 7.02 8.98 10.39; Ti 1.59 3.43 7.50; Ti 5.04 1.59 6.50; Ti 1.48 9.93 10.63; Ti 5.32 7.06 7.91; Ti 4.63 8.32 2.74; Ti 5.51 5.53 2.10; Ti 0.13 7.14 2.34; Ti 11.02 5.20 5.90; Ti 0.34 8.08 5.34; Ti 6.68 3.94 7.15; Ti 10.11 7.91 10.24; Ti 2.81 1.48 9.52; Ti 10.52 3.15 4.07; Ti 8.19 5.13 3.59; Ti 6.44 6.87 5.28; Ti 1.87 6.89 10.88; Ti 9.17 2.00 1.18; Ti 9.86 2.64 6.85; Ti 7.16 10.27 1.99; Ti 0.84 10.22 7.10; Ti 7.71 7.44 1.89; Ti 3.95 4.76 7.49; Ti 10.03 9.86 1.57; Ti 0.93 1.85 1.53; Ti 4.44 0.63 3.53; Ti 5.08 3.42 4.29; Ti 3.74 2.32 1.35; Ti 2.85 5.05 1.97; Ti 4.36 10.37 0.37; Ti 9.40 0.18 9.73; Ti 9.33 8.67 7.54; Ti 10.70 4.71 1.67; Ti 6.58 9.60 7.72; Ti 7.83 2.01 3.73; Ti 3.88 9.13 5.67; Ti 7.11 5.67 9.70; Ti 10.03 5.11 9.37"}, {"lattice": [[11.472, -0.117, -0.027], [-0.114, 10.579, -0.006], [-0.026, -0.006, 10.582]], "atoms": "C 6.98 9.75 4.69; C 2.62 5.58 8.81; C 3.39 5.59 2.80; C 2.76 2.34 6.70; C 4.61 8.80 3.08; C 7.36 10.31 3.39; C 3.92 9.31 1.90; C 2.94 4.15 4.93; C 4.21 0.13 1.45; C 2.59 3.68 6.26; C 2.28 1.50 3.26; C 9.18 0.42 6.71; C 2.65 8.33 7.12; C 11.09 5.32 7.07; C 5.56 2.19 2.05; C 9.06 9.92 10.45; C 3.68 1.45 3.62; C 4.62 1.16 2.44; C 4.01 8.66 4.39; C 4.40 3.94 10.36; N 8.18 3.06 6.48; N 8.65 7.55 6.12; N 0.89 0.87 0.84; N 2.19 9.34 10.42; N 8.29 7.55 9.08; N 6.31 2.02 0.96; N 5.73 3.33 2.78; N 6.46 6.05 0.52; N 3.62 6.27 1.59; N 6.33 9.13 0.41; N 6.03 9.05 7.88; N 11.24 2.39 6.60; N 1.29 9.19 3.30; N 4.26 7.56 10.12; N 1.43 7.63 7.21; N 11.41 3.34 4.03; N 5.42 2.75 7.88; N 1.31 0.35 8.43; N 10.17 2.39 1.46; N 9.09 5.02 0.99; N 1.22 0.13 5.80; N 5.72 7.08 5.81; N 10.71 9.03 8.00; N 9.84 -0.02 5.66; N 10.74 5.82 3.12; N 4.03 0.46 8.99; N 10.02 9.68 2.91; N 1.17 6.93 1.86; N 8.31 4.86 3.78; N 6.19 1.77 4.95; N 5.71 4.28 5.52; N 1.37 3.97 1.87; N 5.89 6.20 3.03; N 2.00 2.79 9.40; N 8.22 7.54 3.30; N 10.93 8.15 4.90; N 10.37 1.91 9.13; N 8.60 0.15 0.82; N 8.86 2.40 3.96; N 3.73 5.57 7.97; N 7.98 3.62 9.30; N 7.17 0.89 8.94; N 10.36 5.33 6.01; N 10.02 7.62 1.14; N 6.54 5.73 8.24; N 1.78 6.69 4.67; N 0.36 7.45 9.90; N 4.56 0.17 6.24; N -0.05 4.57 9.97; N 3.82 3.50 0.89; Ti 2.17 4.31 0.01; Ti 0.66 5.98 8.69; Ti 5.28 0.03 4.39; Ti 2.28 0.88 9.90; Ti 4.48 2.49 5.48; Ti 4.63 5.66 4.63; Ti 6.28 7.84 4.10; Ti 5.17 4.91 1.65; Ti 7.81 5.73 9.78; Ti 1.13 5.22 3.45; Ti 2.35 5.84 6.51; Ti 8.71 8.86 1.78; Ti 5.52 0.46 7.87; Ti 5.28 7.56 1.34; Ti 11.20 0.36 7.23; Ti 2.34 7.38 0.21; Ti 2.73 7.58 3.00; Ti 1.20 2.37 5.25; Ti 7.94 1.10 5.15; Ti 6.63 0.13 1.53; Ti 3.54 3.51 8.30; Ti 8.85 8.99 4.58; Ti 11.19 7.87 2.84; Ti 2.73 0.38 7.00; Ti 6.65 4.05 7.20; Ti 3.16 3.42 2.77; Ti 1.62 8.48 5.27; Ti 1.10 8.91 8.72; Ti 7.28 9.44 9.39; Ti 10.57 0.89 0.17; Ti 9.93 8.26 9.80; Ti 9.26 0.97 2.66; Ti 0.30 3.22 8.45; Ti 9.97 3.38 5.52; Ti 7.78 5.98 2.21; Ti 4.24 9.52 10.29; Ti 11.31 10.20 4.34; Ti 6.41 2.55 9.67; Ti 4.92 5.89 9.51; Ti 9.73 3.55 10.44; Ti 6.96 3.52 4.27; Ti 8.67 1.88 8.05; Ti 7.07 7.42 7.28; Ti 1.98 10.30 1.89; Ti 10.53 7.54 6.72; Ti 9.82 3.95 2.74; Ti 9.38 6.28 4.52; Ti 4.51 8.60 6.39; Ti 11.14 6.03 0.80; Ti 0.65 2.28 2.39"}], "run_times": ["r²SCAN relaxations of a host's cell, and its pressures in PBEsol and RPBE, in the DFT code, 3 runs (120 atoms): 47 to 56 s each on one H200.", "r²SCAN relaxations of a host's cell, and its pressures in PBEsol and RPBE, in the DFT code (120 atoms): 42 s on one H100.", "a search for open vacancies on the learned potential PET-MAD-S 1.6, 3 runs (120 atoms): 1,694 to 2,266 s each on 8 vCPUs (AMD EPYC, Intel Xeon).", "a search for paths on the learned potential PET-MAD-S 1.6, 3 runs (119 atoms): 3,006 to 3,079 s each on 4 vCPUs (AMD EPYC).", "r²SCAN relaxations and elastic bands in the DFT code, for a hop into a vacancy, 12 runs (119 atoms): 29 to 108 s each on one H200.", "searches for lower electronic states, and single points in r²SCAN, PBEsol and RPBE, in the DFT code, 3 runs (120 atoms): 31 to 37 s each on one H200.", "r²SCAN relaxations at two volumes in the DFT code (120 atoms): 19 s on one H100."]}